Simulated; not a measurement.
{"formula": "LaNiIrSnP", "space_group": "P4/nmm", "property": "Mössbauer parameters", "of": {"nucleus": "193Ir"}, "method": {"name": "r²SCAN", "program": "dft", "known_error": "These runs use's own PAW data, which differ from the ground state's."}, "notes": ["Spin–orbit coupling is left out, which can move the gradients at and beside Ir and Sn. In our tests it moved some heavy elements' by next to nothing, and Bi's in Bi₂Se₃ by over half."], "structure": {"origin_choice": 2, "cell": {"a": 4.344, "c": 9.898}, "sites": [["La", "2c", 0.25, 0.25, 0.2735], ["Ni", "2c", 0.25, 0.25, 0.5838], ["Ir", "2a", 0.75, 0.25, 0], ["Sn", "2c", 0.25, 0.25, 0.8503], ["P", "2b", 0.75, 0.25, 0.5]], "relaxed_in": "r²SCAN", "starting_structure": "a calculated one from the Open Quantum Materials Database"}, "values": {"sites": {"Ir": {"isomer_shift_mm_per_s": -0.8, "quadrupole_splitting_mm_per_s": 0.09, "Vzz_1e21_V_per_m2": 0.6, "asymmetry": 0, "Vzz_axis": "along c"}}}, "ground_state": {"method": "r²SCAN", "program": "dft", "energy_above_hull_meV_per_atom": 80, "magnetic_order": "none"}, "notes_on_the_results": {"notes": ["The parameters are for atoms at rest. Velocities are for the γ ray of 73 keV. The splitting has the sign of eQVzz, for the ground level's tabulated quadrupole moment Q of +751 mb (Stone, IAEA, INDC(NDS)-0833, 2021).", "At Ir, a coarser mesh of k-points changes the quadrupole splitting by 0.02 mm/s.", "By Löwdin's projections in the DFT code, Ir's d orbitals hold 8.14 electrons, and dxy + dx²−y² − (dxz + dyz)/2 − dz² is −0.11, with z along the axis of Vzz. These counts move charge from anions to cations, so they compare only between sites with like neighbours, and to about 0.03 electron. A positive imbalance makes Vzz more positive, but uneven p orbitals, which aren't counted, often outweigh it.", "The isomer shift is against Ir metal, from the density at the nucleus by a straight line that is fitted to the measured shifts of 7 sites. So few sites make the known error itself unsure, and five of them are complex ions, which we calculated in salts of our own choice."]}, "run_times": {"this_property": ["r²SCAN single point with electric field gradients (10 atoms, 2,250 k-points): 2.4 min on 4 vCPUs (Intel Xeon).", "r²SCAN single point with electric field gradients on a coarser k-mesh as a check (10 atoms, 968 k-points): 57 s on 4 vCPUs (Intel Xeon).", "r²SCAN single point (10 atoms, 486 k-points): 32 s on 4 vCPUs (Intel Xeon).", "Together these used 16 vCPU-minutes."]}}